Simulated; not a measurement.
{"formula": "CrNi2Ir", "space_group": "P4/mmm", "property": "relaxed structure and formation energy", "method": {"name": "r²SCAN", "program": "dft", "known_error": "On magnetic metals in our tests, it missed measured formation enthalpies by 0.08 eV per atom and volumes by 2% on average. Its competing phases and elements may have used any of our builds. Put on one zero, their energies agreed within 0.13 meV per atom in nine of ten, but about one magnetic run in fifty ended in another state."}, "notes": ["A learned potential took the relaxation's first steps, and DFT finished it. No distortion of lower symmetry was looked for, except any that an order of spins or orbitals brings, so the crystal may be unstable against one.", "The values with spin–orbit coupling rest on a further run, with no atom moved and the spins started along c. All the others leave it out.", "The hull is built from a list of measured and predicted phases of these elements, in the same method. Most of those were relaxed by a learned potential and then loosely by DFT, which in a few left the potential's cell as it was.", "In our tests the cohesive energies of 22 transition metals missed by 0.4 eV per atom on average, and a compound carries its elements' errors in proportion.", "The states at the Fermi level are averaged over about 0.1 eV.", "The formation energy is relative to antiferromagnetic bcc Cr, ferromagnetic fcc Ni and fcc Ir.", "Our list of phases has no other structure of this formula, so none was compared.", "r²SCAN puts the magnetic metals Cr, Fe and Co too low in energy beside many of their compounds, so one that has been made can seem unstable, most of all where that element is among its competing phases. In our tests, the formation energies of CoSb, Co₂P, Zr₂Co, HfCo₂, FeGe, FeSi and Cr₃Si lay about 0.1 to 0.2 eV per atom above measured ones, but those of Pt's alloys with Cr or Fe (CrPt₃, FePt, FePt₃ and Fe₃Pt) lay about as far below.", "r²SCAN can give a metal moments that are too large, or that the real one lacks, and can choose the wrong order."], "values": {"formation_energy_eV_per_atom": -0.073, "energy_above_hull_meV_per_atom": 51, "cohesive_energy_eV_per_atom": 5.05, "band_gap_eV": 0.0, "states_at_fermi_level_per_eV_per_atom": 1.0, "unenhanced_sommerfeld_coefficient_mJ_per_K2_per_mol_of_atoms": 2.35, "density_g_per_cm3": 12.53, "volume_Å3_per_atom": 11.98, "magnetic_order": "ferrimagnetic", "kind_of_order_is_decided_in_this_method": true, "net_moment_μB_per_formula_unit": 1.51, "formation_energy_with_spin_orbit_eV_per_atom": -0.077, "band_gap_with_spin_orbit_eV": 0.0, "states_at_fermi_level_with_spin_orbit_per_eV_per_atom": 0.99, "dimensions_of_bonding": 3, "is_polar": false, "nearest_neighbours_Å": {"Cr–Ir": 2.56, "Ni–Ni": 2.56}, "neighbours": {"Cr": "4 Ir at 2.56 Å and 8 Ni at 2.57 Å [cuboctahedron]", "Ni": "4 Ni at 2.56 Å, 4 Cr at 2.57 Å and 4 Ir at 2.57 Å [cuboctahedron]", "Ir": "4 Cr at 2.56 Å and 8 Ni at 2.57 Å [cuboctahedron]"}, "shortest_distances_of_other_pairs_Å": {"Cr–Cr": 3.62, "Ir–Ir": 3.62}, "lowest_mixture_of_other_formulas": [{"formula": "CrIr", "space_group": "Pmma", "share_of_atoms": 0.5, "formation_energy_eV_per_atom": -0.249, "structure_is_by_analogy": true}, {"formula": "Ni", "share_of_atoms": 0.5}], "energy_above_that_mixture_meV_per_atom": 51}, "structure": {"cell": {"a": 3.624, "c": 3.647}, "sites": [["Cr", "1a", 0, 0, 0], ["Ni", "2e", 0, 0.5, 0.5], ["Ir", "1c", 0.5, 0.5, 0]], "relaxed_in": "r²SCAN", "before_relaxation": {"source": "a calculated one from the Alexandria database", "space_group": "P4/mmm", "cell": {"a": 3.632, "c": 3.686}, "sites": [["Cr", "1a", 0, 0, 0], ["Ni", "2e", 0, 0.5, 0.5], ["Ir", "1c", 0.5, 0.5, 0]]}}, "run_times": {"relaxation_and_ground_state": ["The learned potential PET-OMat, first guess at the structure, which DFT may not use (4 atoms): 8 s on 4 vCPUs (AMD EPYC).", "r²SCAN single point, 14 runs: from 4 s (4 atoms, 686 k-points, spin-polarised, light settings) to 37 s (16 atoms, 196 k-points, spin-polarised, light settings) on 4 vCPUs, summing to 3.1 min.", "r²SCAN single point (16 atoms, 484 k-points, spin-polarised): 22 s on 16 vCPUs (AMD EPYC).", "r²SCAN relaxation (4 atoms, 700 k-points, spin-polarised, 5 steps): 14 s on 4 vCPUs (Intel Xeon).", "r²SCAN relaxation, 4 runs (spin-polarised): from 17 s (4 atoms, 4,212 k-points, 4 steps) to 45 s (8 atoms, 384 k-points, 9 steps) on 16 vCPUs, summing to 1.9 min.", "r²SCAN single point (4 atoms, 640 k-points, spin-polarised, light settings): 42 s on 4 vCPUs (Intel Xeon).", "r²SCAN single point with band energies (4 atoms, 4,212 k-points, bands at 382 k-points, spin-polarised): 16 s on 16 vCPUs (Intel Xeon).", "r²SCAN single point with density of states (4 atoms, 2,662 k-points, spin-polarised): 11 s on 4 vCPUs (AMD EPYC).", "r²SCAN+SOC single point with density of states (4 atoms, 2,662 k-points): 17 s on 16 vCPUs (AMD EPYC).", "Together these used 62 vCPU-minutes."]}}